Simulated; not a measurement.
{"formula": "TlH2I4", "space_group": "P1", "property": "electric field gradients and quadrupole couplings", "method": {"name": "r²SCAN+rVV10", "program": "dft", "known_error": "In our tests on 74 crystals, 83 quadrupole couplings of various elements lay typically 10% from the measured ones, and within 25% four times in five, though small ones can be far off."}, "notes": ["The gradients are for atoms at rest. Vzz is the tensor's principal value of largest size. A coupling is the size of eQVzz/h, for the isotope's tabulated quadrupole moment Q (Stone, IAEA, INDC(NDS)-0833, 2021). A site's number counts its element's sites in the structure's order.", "Spin–orbit coupling is left out, which can move the gradients at and beside Tl and I. In our tests it moved some heavy elements' by next to nothing, and Bi's in Bi₂Se₃ by over half.", "We haven't compared a gradient at Tl1 and Tl2 with measurement, so the known error doesn't cover it.", "Our tests had no ²H.", "The remaining notes are on the crystal's structure and ground state.", "The gap of a halide in r²SCAN+rVV10 is typically 25 to 35% too narrow, by our tests."], "caution": "Some of these results are doubtful; see the notes after them.", "structure": {"cell": {"a": 8.199, "b": 8.278, "c": 9.045, "alpha": 105.88, "beta": 104.17, "gamma": 111.89}, "sites": [["Tl", "1a", 0, 0, 0], ["Tl", "1a", 0.3291, 0.4556, -0.0632], ["H", "1a", -0.1274, 0.7788, 0.2723], ["H", "1a", 0.3984, 0.9813, 0.3616], ["H", "1a", 0.6776, 0.1708, 0.1371], ["H", "1a", 0.7367, 0.511, 0.5388], ["I", "1a", 0.3789, 0.1767, 0.4189], ["I", "1a", 0.4059, 0.1411, 0.8889], ["I", "1a", 0.434, 0.6451, 0.2797], ["I", "1a", 0.4813, 0.6826, 0.7759], ["I", "1a", 0.8397, 0.1805, 0.293], ["I", "1a", 0.9429, 0.7021, 0.6189], ["I", "1a", 0.9031, 0.6334, 0.1331], ["I", "1a", 0.9232, 0.2709, 0.7867]], "relaxed_in": "r²SCAN+rVV10", "starting_structure": "a calculated one from the Alexandria database"}, "values": {"sites": {"Tl1": {"Vzz_1e21_V_per_m2": 6.9, "asymmetry": 0.73}, "Tl2": {"Vzz_1e21_V_per_m2": 6.66, "asymmetry": 0.87}, "H1": {"Vzz_1e21_V_per_m2": 1.48, "asymmetry": 0.02, "isotope": "2H", "quadrupole_coupling_size_MHz": 0.102, "highest_NQR_line_MHz": 0.077}, "H2": {"Vzz_1e21_V_per_m2": 1.33, "asymmetry": 0.01, "isotope": "2H", "quadrupole_coupling_size_MHz": 0.092, "highest_NQR_line_MHz": 0.069}, "H3": {"Vzz_1e21_V_per_m2": 1.28, "asymmetry": 0.01, "isotope": "2H", "quadrupole_coupling_size_MHz": 0.089, "highest_NQR_line_MHz": 0.067}, "H4": {"Vzz_1e21_V_per_m2": 1.41, "asymmetry": 0.01, "isotope": "2H", "quadrupole_coupling_size_MHz": 0.098, "highest_NQR_line_MHz": 0.074}, "I1": {"Vzz_1e21_V_per_m2": 92.7, "asymmetry": 0.09, "Vzz_axis": "towards a neighbouring H", "isotope": "127I", "quadrupole_coupling_size_MHz": 1542, "highest_NQR_line_MHz": 462}, "I2": {"Vzz_1e21_V_per_m2": 59.0, "asymmetry": 0.05, "Vzz_axis": "towards a neighbouring Tl", "isotope": "127I", "quadrupole_coupling_size_MHz": 982, "highest_NQR_line_MHz": 294}, "I3": {"Vzz_1e21_V_per_m2": 70.0, "asymmetry": 0.16, "Vzz_axis": "towards a neighbouring Tl", "isotope": "127I", "quadrupole_coupling_size_MHz": 1165, "highest_NQR_line_MHz": 348}, "I4": {"Vzz_1e21_V_per_m2": 69.3, "asymmetry": 0.08, "Vzz_axis": "towards a neighbouring Tl", "isotope": "127I", "quadrupole_coupling_size_MHz": 1154, "highest_NQR_line_MHz": 346}, "I5": {"Vzz_1e21_V_per_m2": 90.6, "asymmetry": 0.15, "Vzz_axis": "towards a neighbouring H", "isotope": "127I", "quadrupole_coupling_size_MHz": 1508, "highest_NQR_line_MHz": 450}, "I6": {"Vzz_1e21_V_per_m2": 95.3, "asymmetry": 0.13, "Vzz_axis": "towards a neighbouring H", "isotope": "127I", "quadrupole_coupling_size_MHz": 1586, "highest_NQR_line_MHz": 474}, "I7": {"Vzz_1e21_V_per_m2": 97.8, "asymmetry": 0.14, "Vzz_axis": "towards a neighbouring H", "isotope": "127I", "quadrupole_coupling_size_MHz": 1628, "highest_NQR_line_MHz": 486}, "I8": {"Vzz_1e21_V_per_m2": 57.4, "asymmetry": 0.12, "Vzz_axis": "towards a neighbouring Tl", "isotope": "127I", "quadrupole_coupling_size_MHz": 955, "highest_NQR_line_MHz": 286}}}, "ground_state": {"method": "r²SCAN+rVV10", "program": "dft", "energy_above_hull_meV_per_atom": 58, "magnetic_order": "none"}, "notes_on_the_results": {"notes": ["By Löwdin's projections, I1's p orbital along the axis of Vzz holds 1.22 electrons, and the two across it 1.93 each on average; I6's p orbital along the axis of Vzz holds 1.20 electrons, and the two across it 1.93 each on average; I7's p orbital along the axis of Vzz holds 1.19 electrons, and the two across it 1.92 each on average. These counts move charge from anions to cations, so they compare only between sites with like neighbours, and to about 0.03 electron. In our tests such counts followed large changes of a gradient, but not always those of about 10%.", "Where the asymmetry is near 1, Vzz's sign and axis say little.", "The remaining notes are on the crystal's structure and ground state.", "The crystal's relaxation moved far from the starting structure."]}, "run_times": {"this_property": ["r²SCAN+rVV10 single point with electric field gradients (14 atoms, 80 k-points): 12 s on 16 vCPUs (AMD EPYC).", "r²SCAN+rVV10 single point (14 atoms, 80 k-points): 81 s on 16 vCPUs (Intel Xeon).", "Together these used 25 vCPU-minutes."]}}